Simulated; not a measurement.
{"formula": "MnGa2Cl8", "space_group": "Pc", "property": "magnetic ground state among collinear orders", "method": {"name": "r²SCAN+U+rVV10 (U = 1.7 eV on Mn)", "program": "dft", "known_error": "On oxides and halides with a U in our tests, it told rightly whether a magnet has a net moment or is an antiferromagnet in 158 of 184, missed measured ordered moments by 0.3 μB on average, and gave an order to 10 of 11 that really have none. Its competing phases and elements may have used one too. Put on one zero, their energies agreed within 0.13 meV per atom in nine of ten, but about one magnetic run in fifty ended in another state."}, "notes": ["The moments are spins alone, and a site's is that within a sphere whose radius is about 0.4 of its atom's shortest bond.", "In our tests on five chlorides and bromides, the gap in r²SCAN with a U was up to 1.5 eV too narrow."], "caution": "Some of these results are doubtful; see the notes after them.", "values": {"magnetic_order": "ferromagnetic", "kind_of_order_is_decided_in_this_method": false, "net_moment_μB_per_formula_unit": 5.0, "magnetisation_T": 0.21, "site_moments_μB": {"Mn": 4.49}, "list_of_orders": [{"order": "spins opposed in all of the Mn–Mn pairs at 6.38 Å, all at 6.98 Å and half at 7.07 Å", "energy_meV_per_magnetic_atom": -0.3}, {"order": "spins opposed in none of the Mn–Mn pairs at 6.38 Å, all at 6.98 Å and none at 7.07 Å", "energy_meV_per_magnetic_atom": -0.3}, {"order": "spins opposed in none of the Mn–Mn pairs at 6.38 Å, all at 6.98 Å and half at 7.07 Å", "energy_meV_per_magnetic_atom": -0.2}, {"order": "spins opposed in none of the Mn–Mn pairs at 6.38 Å, all at 6.98 Å and all at 7.07 Å", "energy_meV_per_magnetic_atom": -0.2}, {"order": "parallel spins", "energy_meV_per_magnetic_atom": 0}]}, "structure": {"cell": {"a": 6.975, "b": 6.385, "c": 12.627, "beta": 92.87}, "sites": [["Mn", "2a", 0, 0.2492, 0], ["Ga", "2a", 0.1618, 0.0712, 0.2382], ["Ga", "2a", 0.5633, 0.4327, 0.0415], ["Cl", "2a", 0.0539, 0.3871, 0.1921], ["Cl", "2a", 0.1664, 0.0707, 0.577], ["Cl", "2a", 0.2967, 0.4327, 0.9383], ["Cl", "2a", 0.4299, 0.0724, 0.3241], ["Cl", "2a", 0.5391, 0.4073, 0.6871], ["Cl", "2a", 0.6729, 0.1084, 0.0588], ["Cl", "2a", 0.7957, 0.4332, 0.4475], ["Cl", "2a", 0.9282, 0.0874, 0.8188]], "relaxed_in": "r²SCAN+U+rVV10 (U = 1.7 eV on Mn)", "starting_structure": "a calculated one from the Materials Cloud three-dimensional crystals database, as copied in the data set Massive Atomic Diversity"}, "ground_state": {"method": "r²SCAN+U+rVV10", "program": "dft", "energy_above_hull_meV_per_atom": 0}, "notes_on_the_results": {"notes": ["By their coarse meshes of k-points, the list's energies can be several meV off.", "The lowest orders that were compared lie within 1 meV per magnetic atom of each other, so in this method the crystal would order only below about 10 K, if at all, unless other pairs of spins couple more strongly.", "The magnetic order is undecided, since the lowest states are too close to rank with confidence. One of them has opposed spins and no net moment, and the values are for another.", "No state is clearly lower than this one, of those found from 12 collinear starts. The list's distances and energies, per Mn, are from rougher runs with fewer k-points, on the structure relaxed from parallel spins. With the full k-points, and relaxed only where that promised a gain, the best other state lies 0.3 meV per Mn lower. That is so slight that parallel spins are shown by convention. In the rougher runs, an opposed order at −0.3 meV per Mn has a gap in r²SCAN+U+rVV10 that is 0.07 eV wider than parallel spins'. The list leaves out further states, from 0.0 up."]}}